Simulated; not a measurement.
{"formula": "VCr2Ga", "space_group": "Ama2", "property": "surface energy and work function", "of": {"face": "(0 1 0)", "termination": "half a plane of Ga, with VCr at 0.81 Å beneath it as cut"}, "method": {"name": "r²SCAN on a slab", "program": "dft", "known_error": "In our r²SCAN tests on four faces of Fe and Ni, work functions were 0.25 to 1.0 eV too low, and Fe's mean surface energy matched measurement; other magnets' are untested."}, "notes": ["The slab was started in the crystal's magnetic order, and no other was tried at the face.", "The surface stress is rough: in our test on one face of a metal, it went from 0.8 to 1.9 N/m with the mesh and the thickness.", "The moments are sizes, for each element's outermost atoms, however deep those lie. Each is within a sphere whose radius is about 0.4 of its atom's shortest bond, so a change in that bond at the face changes the value by that alone.", "The cut leaves half of one plane on each side, and a face that ends in a whole plane can have very different values.", "The cut breaks 18.2 Cr–Ga (2.65 to 2.76 Å), 18.2 V–Cr (2.43 to 2.96 Å), 18.2 V–Ga (2.68 to 2.76 Å) and 12.2 Cr–Cr (2.90 to 2.93 Å) bonds per nm², for the two new faces together.", "The slab is bare and stoichiometric. A learned potential (PET-OMat) chose its cut and starting positions, from which r²SCAN relaxed it. A reconstruction may have been missed, and no other thickness was tried.", "The remaining notes are on the crystal's structure and ground state.", "r²SCAN puts the magnetic metals Cr, Fe and Co too low in energy beside many of their compounds, so one that has been made can seem unstable, most of all where that element is among its competing phases.", "r²SCAN can give a metal moments that are too large, or that the real one lacks, and can choose the wrong order.", "r²SCAN's large moments on Cr made several metals' volumes over 5% too large in our tests."], "caution": "The crystal's structure or ground state is in some doubt; see the notes after the results.", "structure": {"cell": {"a": 4.832, "b": 6.831, "c": 6.81}, "sites": [["V", "4b", 0.25, 0.1248, 0], ["Cr", "4a", 0, 0, 0.3772], ["Cr", "4b", 0.25, 0.3699, 0.2592], ["Ga", "4b", 0.25, 0.2459, 0.6293]], "relaxed_in": "r²SCAN", "starting_structure": "a calculated one from the Open Quantum Materials Database", "slab": {"atoms": 32, "thickness_A": 13.7, "surface_cell": {"a": 4.83, "b": 6.81, "gamma": 90.0}}}, "values": {"surface_energy_J_per_m2": 2.12, "work_function_eV": 4.54, "tensile_surface_stress_averaged_over_directions_N_per_m": 1.4, "outer_atoms_move_out_from_slab_middle_A": {"Ga": -0.06}, "moment_within_spheres_of_topmost_atoms_μB": {"V": 2.09, "Cr": 3.25}, "their_moment_within_spheres_in_the_crystal_μB": {"V": 1.79, "Cr": 2.56}}, "ground_state": {"method": "r²SCAN", "program": "dft", "energy_above_hull_meV_per_atom": 59, "magnetic_order": "ferrimagnetic", "kind_of_order_is_decided_in_this_method": false}, "notes_on_the_results": {"notes": ["Another cut of this face gives 2.21 J/m², as the mean of its two sides.", "The remaining notes are on the crystal's structure and ground state.", "Another structure of this formula, one built by analogy with a form of Mn₂VGa, in space group Fm-3m, lies 43 meV per atom below the crystal.", "The magnetic order is undecided, since the lowest states are too close to rank with confidence.", "In its magnetic order, a distortion strains the crystal by up to 0.6% and shifts atoms by up to 0.06 Å, which is averaged out in the structure that is given."]}, "run_times": {"this_property": ["The learned potential PET-OMat, first guess at the structure, which DFT may not use (8 atoms): 12 s on 4 vCPUs (AMD EPYC).", "The learned potential PET-OMat, screening and relaxations of candidate slabs, 3 runs (at most 96 atoms): from 59 s (1 face) to 4.3 min (15 faces) on 16 vCPUs (AMD EPYC), summing to 6.3 min.", "r²SCAN relaxation in a fixed cell, 8 runs (spin-polarised, cell with vacuum): from 3.1 min (24 atoms, 64 k-points, 6 steps) to 9.8 min (48 atoms, 36 k-points, 8 steps) on 16 vCPUs (AMD EPYC), summing to 43 min.", "r²SCAN single point, 14 runs (spin-polarised): from 58 s (8 atoms, 2,016 k-points) to 9.4 min (32 atoms, 96 k-points, cell with vacuum) on 16 vCPUs, summing to 55 min.", "Together these used 28 vCPU-hours.", "These runs were for 8 cuts of its faces together."]}}